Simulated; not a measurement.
{"material": "amorphous InGaZnO₄", "nominal_atomic_percent": {"Ga": 14.29, "In": 14.29, "O": 57.14, "Zn": 14.29}, "how_its_cells_were_made": "The learned potential PET-MAD-S 1.6 cooled 6 melts of about 98 atoms (starting temperature 3200 to 3600 K) at 70 to 230 K/ps, with its pressure corrected to DFT's, to 45% of their starting temperature, and then to 300 K in a few ps. VASP, in r²SCAN+rVV10 without spin, then relaxed each glass's atoms and volume at 0 K. Springs kept the hot anions from pairing. So fast a quench leaves more disorder than a real glass has, and the composition may really crystallise or unmix.", "cell": "Number 6 of 6. One cell's values scatter about the glass's.", "atoms_in_the_cell": {"Ga": 14, "In": 14, "O": 56, "Zn": 14}, "structure": {"method": "A learned potential's quench, last relaxed in r²SCAN+rVV10 by our DFT code.", "cubic_cell_side_angstrom": 10.653, "positions_angstrom": {"Ga": [[8.71, 6.52, 5.41], [7.7, 6.15, 2.49], [6.87, 9.23, 6.8], [3.7, 5.12, 3.77], [3.11, 8.22, 4.72], [6.31, 6.93, 9.09], [2.77, 3.83, 9.18], [3.41, 10.03, 7.0], [1.45, 1.89, 7.23], [0.78, 3.93, 5.21], [9.51, 3.4, 2.57], [1.1, 5.88, 10.14], [7.55, 1.65, 9.88], [5.82, 7.51, 4.24]], "In": [[2.19, 8.03, 1.65], [4.67, 5.72, 0.89], [8.81, 9.25, 3.99], [9.13, 4.25, 7.76], [0.41, 6.2, 3.41], [1.95, 3.01, 1.8], [5.55, 9.16, 1.46], [0.71, 9.03, 6.24], [3.25, 5.85, 6.77], [5.75, 4.04, 8.29], [6.74, 3.68, 4.7], [10.47, 0.27, 1.94], [4.38, 0.66, 9.42], [9.24, 7.3, 8.67]], "O": [[1.58, 7.95, 3.71], [0.56, 3.77, 3.29], [3.14, 9.61, 8.82], [10.11, 5.55, 9.36], [2.02, 2.4, 5.45], [7.27, 5.82, 4.36], [3.64, 1.74, 0.37], [0.03, 3.28, 6.78], [4.86, 6.6, 7.98], [10.58, 8.82, 8.31], [4.6, 8.97, 3.88], [9.19, 7.37, 2.97], [8.38, 10.32, 2.2], [7.17, 8.4, 5.17], [4.32, 6.67, 4.95], [2.54, 10.05, 5.33], [1.86, 1.07, 2.56], [5.18, 9.82, 6.59], [0.5, 9.33, 0.81], [7.06, 5.27, 9.34], [6.5, 7.64, 2.51], [6.06, 10.37, 10.42], [3.86, 3.84, 7.46], [2.14, 5.22, 4.92], [1.53, 2.41, 8.98], [3.79, 3.81, 2.32], [8.44, 6.12, 7.16], [5.73, 1.68, 5.29], [0.66, 6.52, 1.36], [2.51, 7.9, 6.56], [8.13, 2.64, 3.52], [3.54, 9.45, 1.13], [5.25, 7.48, 10.52], [2.15, 7.43, 10.19], [2.07, 5.41, 8.5], [1.58, 4.17, 0.13], [6.95, 2.45, 0.78], [3.5, 6.45, 2.39], [4.44, 4.2, 10.09], [6.1, 1.9, 8.7], [5.48, 0.46, 2.58], [6.42, 5.01, 1.67], [10.29, 2.25, 1.27], [8.03, 0.01, 6.79], [3.39, 1.2, 7.45], [4.77, 4.11, 4.88], [8.81, 0.33, 9.73], [0.5, 0.35, 6.99], [7.27, 8.34, 8.35], [9.69, 8.11, 5.57], [7.29, 3.52, 6.78], [10.02, 5.29, 4.95], [9.0, 4.94, 1.75], [8.4, 7.73, 10.58], [10.47, 10.52, 4.03], [8.79, 3.08, 9.49]], "Zn": [[3.59, 0.53, 1.94], [7.25, 1.26, 2.37], [5.2, 0.03, 4.53], [1.31, 9.18, 9.64], [9.57, 0.01, 8.0], [0.0, 2.93, 10.08], [1.45, 0.8, 4.47], [7.8, 4.36, 0.28], [7.72, 9.45, 10.15], [6.88, 1.53, 6.85], [4.01, 2.55, 5.91], [3.73, 7.74, 9.14], [5.07, 2.91, 1.03], [9.83, 7.81, 1.14]]}}, "density": {"method": "The volume that VASP's r²SCAN+rVV10 gave after the learned potential's quench.", "known_error": "It was 4% from the measured density (root mean square) in 45 oxide glasses and dense films.", "g_per_cm3": 6.04}, "thermal_conductivity": {"method": "Calculated by the harmonic theory of Allen and Feldman, in r²SCAN+rVV10 without spin, by our plane-wave PAW DFT code. That relaxed the cell's atoms again at its volume, to 0.003 eV/Å, and found its force constants by perturbation theory, at 500 eV and Γ. They were interpolated to 4×4×4 wavevectors, with the long-ranged forces of the Born charges. A mode's diffusivity sums its couplings to the others by the heat flux, and we gave that sum's delta function a Gaussian's standard deviation of 1 meV, which is four spacings of the lower half of the modes. The modes have Bose–Einstein statistics, and the structure is frozen at every temperature. Anharmonicity, the long free paths of sound waves, any electrons' heat and a film's interfaces are left out.", "known_error": "It usually reads low, and it failed its check on films. For about 55 bulk oxide glasses at room temperature, it gave a median 0.8 of the measured value, and 0.65 to 1.1 for eight in ten. About a quarter of those were measured as diffusivities, which we multiplied by our own heat capacities. For 19 oxide and nitride films the median was 0.8 too, but that range was 0.5 to 1.6, and it predicted the changes between one laboratory's films no better than assuming none. In–Zn and In–Ga–Zn oxides read 0.45 to 0.75, and no oxide of Hf or Zr could be checked. Other temperatures are nearly unchecked, and the cold values can be much lower still, as Si₃N₄'s was at 100 K.", "cautions": ["Some of these results are doubtful; see the notes after them."], "at_300_k_w_per_m_k": 0.779, "along_x_y_and_z_at_300_k_w_per_m_k": [0.798, 0.757, 0.781], "by_temperature_w_per_m_k": {"100 K": 0.458, "150 K": 0.589, "200 K": 0.677, "250 K": 0.737, "300 K": 0.779, "400 K": 0.829, "500 K": 0.856, "600 K": 0.872}, "notes_on_the_results": {"cautions": ["In this cell, some interpolated modes away from Γ are imaginary, and are left out."]}}, "dielectric_response": {"method": "Perturbation theory in r²SCAN+rVV10 by our DFT code, on a shifted 2×2×2 mesh, with the ions' part from the harmonic modes at Γ. One soft mode can dominate that part in a cell.", "known_error": "These weren't themselves checked against measurements. In 356 oxide cells both constants were a median 2% above those of a method in VASP, whose static constant erred by about 25% against measured oxides. That one was 1.6 to 1.8 times too high for five of nine films with much La or Zr, and only 0.4 to 0.6 of the four highest measured constants, those of Nb₂O₅, SrTa₂O₆, LaLuO₃ and a bismuth borate.", "electronic_dielectric_constant": 4.18, "static_dielectric_constant": 14.8, "mean_born_charges_e": {"Ga": 2.97, "In": 3.24, "O": -2.08, "Zn": 2.11}}, "notes_on_the_results": {"remarks": ["1 of the 6 melts showed Bragg peaks at first, and ended amorphous only when cooled again, faster."]}, "run_times": ["r²SCAN+rVV10 relaxation, perturbation theory with a field and Allen–Feldman sums in our DFT code (98 atoms): 646 s on 16 vCPUs (AMD EPYC)."]}